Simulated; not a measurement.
{"guest": "Rh", "face": "Cu(100)", "about": "Rh in place of Cu, from the face inwards. That bears on whether it gathers at the face of a growing film of Cu, or is buried in it.", "method": "Plane-wave PAW DFT in VASP 6.6.1, with its usual datasets at 450 eV. rev-vdW-DF2 made the structures, from the proposals of the learned potential PET-MAD. RPBE, BEEF-vdW and r²SCAN+rVV10 are single points on those, with all lengths scaled to each one's own lattice. The face is an ideal one, in a small cell with no other defect, and energies are electronic unless they say otherwise. The slab is Cu63, 10.8 Å thick with its lowest 18 atoms held, in a cell of 0.59 nm² by 24.3 Å. Its k-mesh is 3×3 for structures and 7×7 for energies, which are extrapolated from a Gaussian smearing of 0.2 eV, and have a dipole correction. The slab's runs have no spin, and each state was tested for a magnet from one start in rev-vdW-DF2. Against rev-vdW-DF2's, lengths are +2.0% in RPBE, +1.6% in BEEF-vdW, -1.0% in r²SCAN+rVV10. The guest is counted from solid Rh, and the atom that it replaces from solid Cu.", "search": "One Cu atom was replaced in each of 4 of its planes. At each site, PET-MAD relaxed 32 starts up to 1.5 Å off the site, and DFT the lowest one or two that stayed within 2.4 Å of it and left the other atoms on theirs. Any structure in which whole planes of the film had slid was set aside, even if lower, since these values are for the unfaulted film. The guest may be lower between the atoms, on top of the face, or where a neighbour has filled the site, none of which is sought here, and nor is any barrier.", "known_errors": ["Our check against measurements, mostly quoted ones, had only lone atoms in pure metals, with no halogen and only two on a lattice site. It added the interstitials' zero-point energies. For the deepest H's energy against the enthalpy of solution in the bulk, in 14 cases (H), rev-vdW-DF2 was off by a mean 0.11 eV (24% of their mean size), and by 21% in the changes between them, which met our mark. The first figure is 42% in RPBE, 52% in BEEF-vdW and 23% in r²SCAN+rVV10. For the face's state against the deepest, beside the enthalpy of segregation, in 15 cases (C, S, Si and H), rev-vdW-DF2 was off by a mean 0.29 eV (23% of their mean size), and by 56% in the changes between them, which missed our mark. The first figure is 25% in RPBE, 25% in BEEF-vdW and 30% in r²SCAN+rVV10. Those on a lattice site were off by 0.70 eV (50%) and 0.75 eV (79%), against measurements that we had marked beforehand as weak.", "In random samples, the differences between a case's states and tops moved by a mean 0.01 eV (1% of their mean size) and at most 0.10 eV, in 174 cases, with two more k-points each way in rev-vdW-DF2. Lone atoms' formation energies then moved by a mean 0.01 eV (1% of their mean size) and at most 0.14 eV, in 171 cases. The Bader charges' grid wasn't tested.", "Our DFT code, a second code with its own datasets, differed on the energies between states and tops by a mean 0.02 eV (1% of their mean size) and at most 0.14 eV, in 122 cases, and in r²SCAN+rVV10 by a mean 0.02 eV (1% of their mean size) and at most 0.15 eV, in 122 cases. It didn't repeat the formation energies.", "On lattice sites, a larger slab moved those differences in rev-vdW-DF2 by a mean 0.11 eV (13% of their mean size) and at most 0.53 eV, in 18 cases, and the formation energies by a mean 0.09 eV (5% of their mean size) and at most 0.59 eV, in 20 cases.", "Between the atoms, a larger slab moved those differences in rev-vdW-DF2 by a mean 0.08 eV (4% of their mean size) and at most 0.37 eV, in 9 cases, and the formation energies by a mean 0.05 eV (4% of their mean size) and at most 0.20 eV, in 9 cases.", "With three times the starts, on the same potential, 1 of 119 states and 1 of 15 tops were new or over 0.05 eV lower."], "sites": [{"site_under_the_outermost_atoms_Å": 0.0, "the_guest_lies": "in the site", "formation_energy_eV": {"rev-vdW-DF2": 0.51, "RPBE": 0.42, "BEEF-vdW": 0.41, "r²SCAN+rVV10": 0.42, "range": "0.10 eV, 23% of their mean size", "signs": "agree"}, "energy_over_that_at_5.4_Å_eV": {"rev-vdW-DF2": 0.52, "RPBE": 0.47, "BEEF-vdW": 0.49, "r²SCAN+rVV10": 0.44, "range": "0.08 eV, 17% of their mean size", "signs": "agree"}, "in_rev-vdW-DF2": {"move_off_the_site_Å": 0.07, "height_over_the_clean_face's_outermost_atoms_Å": 0.07, "nearest_neighbours_Å": {"Cu": [2.56, 2.56, 2.56, 2.56, 2.57, 2.57, 2.57, 2.57]}, "bader_charge_e": -0.34, "largest_move_of_a_film_atom_Å": 0.05, "it_and_its_neighbours_Å": "Rh 0.00 0.00 0.07; Cu -1.27 -1.27 -1.75; Cu 1.28 -1.27 -1.74; Cu -1.27 1.28 -1.74; Cu 1.28 1.28 -1.74; Cu 2.57 0.00 0.04; Cu 0.00 2.57 0.04; Cu 0.00 -2.57 0.04; Cu -2.57 0.00 0.04"}}, {"site_under_the_outermost_atoms_Å": 1.8, "the_guest_lies": "in the site", "formation_energy_eV": {"rev-vdW-DF2": 0.05, "RPBE": 0.0, "BEEF-vdW": -0.02, "r²SCAN+rVV10": 0.04, "range": "0.07 eV, of values near zero", "signs": "too near zero to tell"}, "energy_over_that_at_5.4_Å_eV": {"rev-vdW-DF2": 0.07, "RPBE": 0.05, "BEEF-vdW": 0.07, "r²SCAN+rVV10": 0.06, "range": "0.02 eV, of values near zero", "signs": "agree"}, "in_rev-vdW-DF2": {"move_off_the_site_Å": 0.06, "height_over_the_clean_face's_outermost_atoms_Å": -1.69, "nearest_neighbours_Å": {"Cu": [2.54, 2.54, 2.54, 2.54, 2.57, 2.57, 2.57, 2.57, 2.6, 2.6, 2.6, 2.6]}, "bader_charge_e": -0.37, "largest_move_of_a_film_atom_Å": 0.07, "it_and_its_neighbours_Å": "Rh 0.00 0.00 -1.69; Cu -1.30 -1.30 0.06; Cu 1.30 1.30 0.06; Cu -1.30 1.30 0.06; Cu 1.30 -1.30 0.06; Cu -2.57 0.00 -1.73; Cu 0.00 -2.57 -1.73; Cu 0.00 2.57 -1.73; Cu 2.57 0.00 -1.73; Cu 1.29 1.29 -3.55; Cu -1.29 1.29 -3.55; Cu 1.29 -1.29 -3.55; Cu -1.29 -1.29 -3.55"}}, {"site_under_the_outermost_atoms_Å": 3.6, "the_guest_lies": "in the site", "formation_energy_eV": {"rev-vdW-DF2": 0.0, "RPBE": -0.04, "BEEF-vdW": -0.07, "r²SCAN+rVV10": -0.01, "range": "0.07 eV, of values near zero", "signs": "too near zero to tell"}, "energy_over_that_at_5.4_Å_eV": {"rev-vdW-DF2": 0.01, "RPBE": 0.01, "BEEF-vdW": 0.01, "r²SCAN+rVV10": 0.01, "range": "0.00 eV, of values near zero", "signs": "too near zero to tell"}, "in_rev-vdW-DF2": {"move_off_the_site_Å": 0.01, "height_over_the_clean_face's_outermost_atoms_Å": -3.55, "nearest_neighbours_Å": {"Cu": [2.57, 2.57, 2.57, 2.57, 2.57, 2.57, 2.57, 2.57, 2.59, 2.59, 2.59, 2.59]}, "bader_charge_e": -0.38, "largest_move_of_a_film_atom_Å": 0.06, "it_and_its_neighbours_Å": "Rh 0.00 0.00 -3.55; Cu -2.57 0.00 -3.53; Cu 1.29 1.29 -5.36; Cu 0.00 -2.57 -3.53; Cu -1.29 1.29 -5.36; Cu 1.29 -1.29 -5.36; Cu 0.00 2.57 -3.53; Cu 2.57 0.00 -3.53; Cu -1.29 -1.29 -5.36; Cu 1.28 1.28 -1.70; Cu 1.28 -1.28 -1.70; Cu -1.28 1.28 -1.70; Cu -1.28 -1.28 -1.70"}}, {"site_under_the_outermost_atoms_Å": 5.4, "the_guest_lies": "in the site", "formation_energy_eV": {"rev-vdW-DF2": -0.01, "RPBE": -0.05, "BEEF-vdW": -0.08, "r²SCAN+rVV10": -0.02, "range": "0.07 eV, of values near zero", "signs": "too near zero to tell"}, "in_rev-vdW-DF2": {"move_off_the_site_Å": 0.02, "height_over_the_clean_face's_outermost_atoms_Å": -5.34, "nearest_neighbours_Å": {"Cu": [2.57, 2.57, 2.57, 2.57, 2.58, 2.58, 2.58, 2.58, 2.58, 2.58, 2.58, 2.58]}, "bader_charge_e": -0.38, "largest_move_of_a_film_atom_Å": 0.05, "it_and_its_neighbours_Å": "Rh 0.00 0.00 -5.34; Cu 0.00 2.57 -5.34; Cu -2.57 0.00 -5.34; Cu 2.57 0.00 -5.34; Cu 0.00 -2.57 -5.34; Cu 1.29 -1.29 -3.50; Cu -1.29 -1.29 -3.50; Cu 1.29 1.29 -3.50; Cu -1.29 1.29 -3.50; Cu 1.29 -1.29 -7.17; Cu -1.29 1.29 -7.17; Cu 1.29 1.29 -7.17; Cu -1.29 -1.29 -7.17"}}], "run_times": ["rev-vdW-DF2 single points on a crystal at several volumes in VASP, 2 runs (1 atoms): 361 to 406 s each on 16 vCPUs (AMD EPYC).", "RPBE single points on a crystal at several volumes in VASP, 2 runs (1 atoms): 24 to 28 s each on 16 vCPUs (AMD EPYC, Intel Xeon).", "BEEF-vdW single points on a crystal at several volumes in VASP, 2 runs (1 atoms): 242 to 333 s each on 16 vCPUs (AMD EPYC, Intel Xeon).", "r²SCAN+rVV10 single points on a crystal at several volumes in VASP, 2 runs (1 atoms): 81 to 82 s each on 16 vCPUs (AMD EPYC).", "a search with the learned potential PET-MAD, 5 runs (63 atoms): 46 to 91 s each on 16 vCPUs (AMD EPYC, Intel Xeon).", "rev-vdW-DF2 relaxation of a slab in VASP, with the learned potential PET-MAD choosing the steps, 6 runs (63 atoms): 549 to 1,018 s each on 16 vCPUs (AMD EPYC).", "rev-vdW-DF2 single point on a slab in VASP, with Bader's charges by critic2, 5 runs (63 atoms): 1,223 to 1,863 s each on 16 vCPUs (AMD EPYC, Intel Xeon).", "RPBE, BEEF-vdW and r²SCAN+rVV10 single points on a slab in VASP, 5 runs (63 atoms): 4,571 to 11,475 s each on 16 vCPUs (AMD EPYC).", "rev-vdW-DF2 test for spin in VASP, 5 runs (63 atoms): 1,099 to 1,705 s each on 16 vCPUs (AMD EPYC, Intel Xeon)."]}